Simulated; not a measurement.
{"formula": "InBi", "space_group": "P4/nmm", "property": "lattice thermal conductivity", "of": {"temperature_K": 600}, "method": {"name": "the phonons' Boltzmann equation with three-phonon, four-phonon and isotope scattering but none by electrons, and wave-like tunnelling between branches, on forces from r²SCAN+rVV10", "program": "The DFT code, phono3py 4.13 and FourPhonon 1.3, with our own scripts for the force constants", "known_error": "In our tests near 300 K, some in PBEsol, crystals that were too anharmonic for this method or had imaginary modes came out at 0.3 to 4 times the measured value."}, "notes": ["The supercells' electrons are smeared by 0.2 eV, which weakens any anomaly that comes from the Fermi surface.", "Wavevectors q are in the reciprocal axes of the conventional cell.", "The vibrations are calculated without spin–orbit coupling, which can shift them with such heavy atoms.", "The remaining notes are on the crystal's structure and ground state.", "A real form can lie above another if it is made at high pressure or temperature. DFT can also misrank two forms, as r²SCAN puts rutile above anatase, and hcp Co above bcc."], "caution": "Some of these results are doubtful; see the notes after them.", "structure": {"origin_choice": 2, "cell": {"a": 4.863, "c": 5.157}, "sites": [["In", "2a", 0.75, 0.25, 0], ["Bi", "2c", 0.25, 0.25, 0.3667]], "relaxed_in": "r²SCAN+rVV10", "starting_structure": "a measured one from the Crystallography Open Database"}, "values": {"conductivity_W_per_m_K": null}, "ground_state": {"method": "r²SCAN+rVV10", "program": "dft", "energy_above_hull_meV_per_atom": 12, "magnetic_order": "none"}, "notes_on_the_results": {"notes": ["The conductivity isn't settled at 600 K, since in displacements as large as thermal motion's the cubic forces are 39.3% of the harmonic ones, and we trust this perturbation theory only up to 30%. The fitted force constants give no imaginary phonon.", "The solution itself came to 0.70 W/(m K), as a mean over directions. That and the figures below may be far off, and count as no values. In our tests, crystals that were too anharmonic mostly came out at 0.4 to 0.9 times their measured conductivities, but CuI at 4 times. The force constants were fitted to the forces in 96 randomly displaced supercells, without the long-range forces of Born charges, which need a gap.", "By direction, the solution came to 0.80 W/(m K) in the plane of a and b, and 0.49 along c. Across weak bonds the value is the least sure: in three layered crystals, other random supercells moved it by 11 to 24%, and the ratio of the best direction to the worst by up to 37%.", "In r²SCAN+rVV10 the crystal has no gap, or one of under 0.1 eV. Heat that electrons carry, which is most of a good metal's, is left out, and so is their scattering of phonons. In our test, InAs, InSb and black phosphorus, whose calculated gaps are under 0.1 eV, came within 13% of their measured conductivities. Cu, TiC and θ-TaN came within 15% of the lattice's part in published calculations that have that scattering, but W was 4 times as high. Al was about 2 to 3.5 times as high as published even without it.", "The heat capacity is 1.35 MJ/(m³ K). In displacements as large as classical thermal motion's, the cubic forces are 39% of the harmonic ones. The strongest bonds set that figure, which says little of a loosely held atom. Over all the modes, most of which carry little heat, the phonons' widths are on average 7.5% of their frequencies. Four-phonon collisions make 26% of the scattering of those that carry the heat.", "Half of the heat is carried by phonons below 26 cm⁻¹, and nine tenths below 88, in a spectrum that reaches 133. Half is carried by free paths of over 7.0 nm, in modes that hold 2.2% of the heat capacity. Half is carried by phonons that are faster than 1.2 km/s, and half by those that live longer than 6.0 ps. These medians follow whichever modes still carry the heat, so more scattering can raise them.", "By frequency, in steps of 20 cm⁻¹ from zero, the shares of the heat are 36, 34, 12, 5, 7 and 5%, with 1% above 120. By branch, counted from the lowest at each wavevector, the first 6 carry 29, 18, 27, 5, 4 and 2%, and the other 6 together 15%.", "These are the 8 modes with the largest shares of the heat on this mesh of 3,375 wavevectors, each with its number of equivalent wavevectors, its frequency, speed and lifetime, and their joint share: branch 3 at q = (1/15, 0, 0), ×4, 12 cm⁻¹, 2.5 km/s, 60 ps, 4.6%; branch 1 at q = (1/15, 0, 1/15), ×8, 6 cm⁻¹, 1.1 km/s, 120 ps, 2.6%; branch 3 at q = (1/15, 0, 1/15), ×8, 16 cm⁻¹, 2.5 km/s, 17 ps, 2.2%; branch 3 at q = (0, 0, 1/15), ×2, 9 cm⁻¹, 1.9 km/s, 96 ps, 2.0%; branch 1 at q = (1/15, 1/15, 0), ×4, 7 cm⁻¹, 1.0 km/s, 120 ps, 1.3%; branch 3 at q = (1/15, 1/15, 0), ×4, 17 cm⁻¹, 2.6 km/s, 20 ps, 1.3%; branch 1 at q = (1/15, 1/15, 1/15), ×8, 8 cm⁻¹, 1.4 km/s, 35 ps, 1.2%; branch 3 at q = (2/15, 1/15, 1/15), ×16, 29 cm⁻¹, 2.3 km/s, 8.0 ps, 1.2%. The modes nearest Γ also stand for the longer waves that the mesh misses, so their shares, and those of the lowest frequencies, depend on the mesh. The four-phonon rates are sampled at random, so the lifetime and share of a mode that is scattered mostly that way can be far off.", "It would be 38% higher without four-phonon scattering, the same with one isotope of each element, and 2% lower by relaxation times, which treat every collision as resisting the flow. Tunnelling between modes gives 9% of it, or 0.06 W/(m K), which is left out of the shares of the heat above. Tunnelling isn't calculated again for any figure in grains, with one isotope or without four-phonon scattering. Our own correction for the longest sound waves, which phono3py's mesh samples poorly, gives 8% of the conductivity. In grains of 100 nm, whose walls scatter every phonon, it is 0.59 W/(m K), or 84% as much.", "At 600 K its phonons are strongly damped. Heat then also shifts their frequencies, which is left out, and can change the value by a third or more.", "A separate calculation of its harmonic spectrum, by frozen waves, found no imaginary mode at its own wavevectors.", "The remaining notes are on the crystal's structure and ground state.", "Its cell's c ends 8% longer than in the measured structure from which it began, which is beyond the usual error.", "The crystal lies 12 meV per atom above another structure of this formula, one from the Materials Project in space group F-43m.", "Spin–orbit coupling takes the ground state's density of states at the Fermi level from 0.23 to 0.16 per eV per atom."]}, "run_times": {"this_property": ["Drawing of randomly displaced supercells: 1 s on 4 vCPUs (AMD EPYC).", "r²SCAN+rVV10 single point, 100 runs: from 13 s (16 atoms, 80 k-points) to 2.1 min (28 atoms, 63 k-points) on 16 vCPUs, summing to 91 min.", "phono3py and FourPhonon, phonon Boltzmann transport with three-phonon scattering and randomly sampled four-phonon processes, after a fit of force constants to given forces (4 atoms, 3,375 three-phonon q-points): 4.5 min on 16 vCPUs (AMD EPYC).", "Together these used 25 vCPU-hours."]}}